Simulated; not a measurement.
{"material": "monolayer MoSi₂N₄ on AuIn₂(111)", "family": "contacts to monolayer semiconductors", "design": {"channel": "MoSi2N4", "contact": "AuIn2", "face": null}, "system": "monolayer MoSi₂N₄ on AuIn₂(111)", "channel": "MoSi₂N₄", "contact": "AuIn₂", "contact_structure": "fluorite", "contact_face": "(111)", "method": "One unstrained sheet on a slab of the contact, relaxed in r²SCAN+rVV10 by our DFT code, with 0.1 eV of Gaussian smearing, from a structure that the learned potential PET-MAD had chosen and relaxed. The free sheet's HSE06 band edges, with spin–orbit shifts from r²SCAN in VASP, are placed by the electrostatic potential at the sheet's innermost atoms. The values are the cells' weighted mean.", "check_against_measurements": {"summary": "Against published spectra of 18 monolayers on clean conductors (such as those of Bruix et al.), hole barriers were 0.20 eV off (root mean square, and 0.64 at worst), and the change from one channel to another 0.13 eV off, while three monolayer transistors' electron barriers (Xing et al. and Liu et al.) were 0.16 to 0.63 eV under the calculated ones. The change from one contact to another is much less sure: in those spectra it was 0.23 eV off, no better than predicting no change (0.20), and in devices, mostly of thicker flakes that were calculated as one sheet, it was 0.34 eV off against 0.42, a gain that rests on one laboratory's series, with only 5 of 14 large calculated changes measured at half their size or more. One more measured contact gave no result, as its relaxation didn't settle. A later comparison, with one spectrum each of MoSSe, WSSe, PtTe₂, phosphorene, arsenene and PbI₂ (such as that of Sakano et al.), was worse: their hole barriers were 0.38 eV off (0.73 for phosphorene), and a change of channel 0.41 eV, against 0.73 for predicting none. Beyond those, only the dichalcogenides of Mo and W, PtSe₂, InSe and GaSe were compared. The other properties, the metallic compounds and most of the other contacts weren't.", "properties": {"electron barrier": {"bar": "missed, with an error of 0.23 eV in a change of contact in spectra, against 0.20 for predicting no change, though it met the bar in devices and, over all the spectra, for a change of channel", "least_change_taken_as_resolved": "0.45 eV"}, "hole barrier": {"bar": "missed, with an error of 0.23 eV in a change of contact in spectra, against 0.20 for predicting no change, though it met the bar in devices and, over all the spectra, for a change of channel", "least_change_taken_as_resolved": "0.45 eV"}}, "failed": {"a barrier's change between two contacts, against spectra": "an error in a change of 0.23 eV, against a bar of 0.40 and 0.20 for predicting no change, though it beat that against devices"}}, "limits": "This is an ideal, clean and static contact to an undoped sheet, unlike a metal that is evaporated straight onto one. The free sheet's edges are moved rigidly, which leaves out the contact's screening of the gap and the mixing of their states. Barriers read from transistors can be far lower. Only pure Fe, Co and Ni have spin, and no charge density wave is looked for, though a contact's free top layer can relax into one. The sheet can shift one thin slab's work function by up to about 0.3 eV.", "definitions": "The electron barrier is the sheet's conduction edge less the Fermi level, and the hole barrier the Fermi level less its valence edge. The spacing is between the two facing planes of atoms. The work of separation parts the two without letting either relax.", "free_sheet": {"structure": "MoSi₂N₄ type (α₁)", "lattice_A": [2.889, 2.889], "ionisation_energy_eV": 5.873, "electron_affinity_eV": 3.496}, "values": {"electron_barrier_eV": 0.243, "hole_barrier_eV": 2.134, "work_function_of_slab_underside_eV": 4.115, "vacuum_level_change_on_adding_sheet_eV": -0.379, "rigid_work_of_separation_J_per_m2": 0.294, "spacing_between_outer_planes_A": 3.31}, "cells": [{"contact_thickness": "9 planes", "contact_strains": [-0.0439, -0.0439], "area_A2": 50.61, "weight": 0.5, "values": {"electron_barrier_eV": 0.202, "hole_barrier_eV": 2.175, "work_function_of_slab_underside_eV": 4.073, "vacuum_level_change_on_adding_sheet_eV": -0.379, "rigid_work_of_separation_J_per_m2": 0.293, "spacing_between_outer_planes_A": 3.305}, "largest_force_eV_per_A": 0.008, "structure_from_learned_potential": {"cell_A": [[-1.445, 7.507, 0.0], [-5.779, -5.004, 0.0], [0.0, 0.0, 34.265]], "symbols": ["Mo", "N", "Si", "N", "N", "Si", "N", "Mo", "N", "Si", "N", "N", "Si", "N", "Mo", "N", "Si", "N", "N", "Si", "N", "Mo", "N", "Si", "N", "N", "Si", "N", "Mo", "N", "Si", "N", "N", "Si", "N", "Mo", "N", "Si", "N", "N", "Si", "N", "Mo", "N", "Si", "N", "N", "Si", "N", "In", "In", "In", "Au", "Au", "Au", "In", "In", "In", "In", "In", "In", "Au", "Au", "Au", "In", "In", "In", "In", "In", "In", "Au", "Au", "Au", "In", "In", "In"], "positions_A": [[-8.701, 1.273, 23.764], [-8.702, 2.942, 25.024], [-8.702, 2.941, 26.76], [-7.257, 2.108, 27.264], [-8.7, 2.94, 22.497], [-8.705, 2.946, 20.779], [-7.254, 2.113, 20.239], [-10.146, 3.775, 23.767], [-10.146, 5.445, 25.027], [-10.146, 5.444, 26.762], [-8.701, 4.61, 27.265], [-10.146, 5.446, 22.51], [-10.143, 5.442, 20.795], [-8.702, 4.612, 20.267], [-7.257, 3.776, 23.765], [-7.257, 5.445, 25.025], [-7.257, 5.444, 26.76], [-5.812, 4.61, 27.264], [-7.257, 5.447, 22.498], [-7.254, 5.445, 20.776], [-5.81, 4.612, 20.259], [-8.7, 6.279, 23.765], [-8.702, 7.947, 25.023], [-8.702, 7.946, 26.759], [-7.257, 7.112, 27.264], [-8.701, 7.952, 22.491], [-8.697, 7.943, 20.77], [-7.249, 7.114, 20.254], [-4.367, 3.776, 23.766], [-4.367, 5.444, 25.025], [-4.368, 5.444, 26.76], [-2.922, 4.61, 27.265], [-4.365, 5.444, 22.498], [-4.366, 5.443, 20.777], [-2.92, 4.603, 20.258], [-5.811, 6.277, 23.766], [-5.813, 7.947, 25.026], [-5.812, 7.946, 26.761], [-4.367, 7.112, 27.265], [-5.812, 7.948, 22.505], [-5.81, 7.951, 20.789], [-4.37, 7.113, 20.26], [-7.257, 8.781, 23.765], [-7.258, 10.45, 25.025], [-7.257, 10.448, 26.76], [-5.812, 9.615, 27.265], [-7.262, 10.449, 22.499], [-7.249, 10.454, 20.782], [-5.807, 9.618, 20.275], [-0.001, -0.021, 17.367], [-2.89, 3.356, 17.32], [-4.337, -0.839, 17.375], [-4.818, 1.663, 16.276], [-6.252, -2.512, 16.286], [-1.927, -1.657, 16.256], [-2.408, 0.834, 15.092], [-3.852, -3.336, 15.092], [-6.742, 0.0, 15.092], [-4.816, 1.668, 13.29], [-0.482, 2.502, 13.29], [-1.926, -1.668, 13.29], [-2.408, 0.834, 12.159], [-3.852, -3.336, 12.159], [-6.742, 0.0, 12.159], [0.0, 0.0, 11.028], [-2.889, 3.336, 11.028], [-4.334, -0.834, 11.028], [-2.408, 0.834, 9.231], [-5.297, 4.17, 9.231], [-0.963, 5.004, 9.231], [0.0, 0.0, 8.031], [-2.889, 3.336, 8.031], [-4.334, -0.834, 8.031], [-4.816, 1.668, 7.0], [-0.482, 2.502, 7.0], [-1.926, -1.668, 7.0]]}, "structure_after_dft": {"cell_A": [[-1.445, 7.507, 0.0], [-5.779, -5.004, 0.0], [0.0, 0.0, 34.265]], "symbols": ["Mo", "N", "Si", "N", "N", "Si", "N", "Mo", "N", "Si", "N", "N", "Si", "N", "Mo", "N", "Si", "N", "N", "Si", "N", "Mo", "N", "Si", "N", "N", "Si", "N", "Mo", "N", "Si", "N", "N", "Si", "N", "Mo", "N", "Si", "N", "N", "Si", "N", "Mo", "N", "Si", "N", "N", "Si", "N", "In", "In", "In", "Au", "Au", "Au", "In", "In", "In", "In", "In", "In", "Au", "Au", "Au", "In", "In", "In", "In", "In", "In", "Au", "Au", "Au", "In", "In", "In"], "positions_A": [[-8.705, 1.271, 23.854], [-8.705, 2.939, 25.099], [-8.705, 2.939, 26.834], [-7.26, 2.105, 27.33], [-8.705, 2.938, 22.61], [-8.707, 2.94, 20.877], [-7.26, 2.106, 20.38], [-10.149, 3.773, 23.855], [-10.149, 5.441, 25.099], [-10.149, 5.441, 26.834], [-8.705, 4.607, 27.33], [-10.149, 5.441, 22.612], [-10.149, 5.44, 20.879], [-8.706, 4.606, 20.384], [-7.26, 3.774, 23.854], [-7.26, 5.442, 25.099], [-7.26, 5.441, 26.834], [-5.815, 4.607, 27.33], [-7.26, 5.441, 22.607], [-7.26, 5.44, 20.871], [-5.814, 4.607, 20.377], [-8.704, 6.275, 23.854], [-8.704, 7.943, 25.099], [-8.705, 7.944, 26.834], [-7.26, 7.109, 27.33], [-8.704, 7.944, 22.609], [-8.704, 7.942, 20.875], [-7.26, 7.11, 20.378], [-4.371, 3.773, 23.854], [-4.371, 5.441, 25.099], [-4.371, 5.441, 26.834], [-2.926, 4.607, 27.33], [-4.371, 5.441, 22.608], [-4.371, 5.441, 20.873], [-2.925, 4.606, 20.384], [-5.815, 6.275, 23.854], [-5.815, 7.943, 25.099], [-5.815, 7.943, 26.834], [-4.371, 7.109, 27.33], [-5.816, 7.943, 22.61], [-5.816, 7.945, 20.875], [-4.372, 7.11, 20.381], [-7.26, 8.778, 23.854], [-7.26, 10.446, 25.099], [-7.26, 10.446, 26.834], [-5.815, 9.612, 27.33], [-7.261, 10.446, 22.61], [-7.258, 10.447, 20.876], [-5.815, 9.612, 20.386], [0.0, -0.002, 17.073], [-2.889, 3.339, 17.075], [-4.334, -0.835, 17.082], [-4.815, 1.667, 16.008], [-6.26, -2.502, 16.007], [-1.927, -1.667, 16.005], [-2.408, 0.834, 14.869], [-3.852, -3.336, 14.869], [-6.742, 0.0, 14.869], [-4.816, 1.668, 13.095], [-0.482, 2.502, 13.095], [-1.926, -1.668, 13.095], [-2.408, 0.834, 11.984], [-3.852, -3.336, 11.984], [-6.742, 0.0, 11.984], [0.0, 0.0, 10.882], [-2.889, 3.336, 10.882], [-4.334, -0.834, 10.882], [-2.408, 0.834, 9.102], [-5.297, 4.17, 9.102], [-0.963, 5.004, 9.102], [0.0, 0.0, 7.968], [-2.889, 3.336, 7.968], [-4.334, -0.834, 7.968], [-4.816, 1.668, 6.859], [-0.482, 2.502, 6.859], [-1.926, -1.668, 6.859]]}}, {"contact_thickness": "12 planes", "contact_strains": [-0.0439, -0.0439], "area_A2": 50.61, "weight": 0.5, "values": {"electron_barrier_eV": 0.283, "hole_barrier_eV": 2.094, "work_function_of_slab_underside_eV": 4.157, "vacuum_level_change_on_adding_sheet_eV": -0.379, "rigid_work_of_separation_J_per_m2": 0.295, "spacing_between_outer_planes_A": 3.316}, "largest_force_eV_per_A": 0.005, "structure_from_learned_potential": {"cell_A": [[-1.445, 7.507, 0.0], [-5.779, -5.004, 0.0], [0.0, 0.0, 38.335]], "symbols": ["Mo", "N", "Si", "N", "N", "Si", "N", "Mo", "N", "Si", "N", "N", "Si", "N", "Mo", "N", "Si", "N", "N", "Si", "N", "Mo", "N", "Si", "N", "N", "Si", "N", "Mo", "N", "Si", "N", "N", "Si", "N", "Mo", "N", "Si", "N", "N", "Si", "N", "Mo", "N", "Si", "N", "N", "Si", "N", "In", "In", "In", "Au", "Au", "Au", "In", "In", "In", "In", "In", "In", "Au", "Au", "Au", "In", "In", "In", "In", "In", "In", "Au", "Au", "Au", "In", "In", "In", "In", "In", "In", "Au", "Au", "Au", "In", "In", "In"], "positions_A": [[-7.212, -2.408, 27.834], [-7.214, -0.739, 29.094], [-7.213, -0.74, 30.829], [-5.769, -1.573, 31.334], [-7.218, -0.739, 26.565], [-7.206, -0.736, 24.846], [-5.762, -1.571, 24.338], [-8.658, 0.094, 27.835], [-8.658, 1.762, 29.095], [-8.658, 1.762, 30.83], [-7.213, 0.928, 31.334], [-8.659, 1.764, 26.571], [-8.657, 1.762, 24.852], [-7.211, 0.933, 24.327], [-5.769, 0.094, 27.836], [-5.768, 1.763, 29.095], [-5.768, 1.762, 30.83], [-4.323, 0.929, 31.335], [-5.769, 1.763, 26.57], [-5.765, 1.762, 24.851], [-4.321, 0.924, 24.34], [-7.212, 2.596, 27.836], [-7.214, 4.266, 29.095], [-7.213, 4.264, 30.83], [-5.768, 3.431, 31.334], [-7.212, 4.266, 26.57], [-7.21, 4.265, 24.85], [-5.769, 3.429, 24.327], [-2.878, 0.094, 27.837], [-2.879, 1.763, 29.094], [-2.879, 1.762, 30.829], [-1.434, 0.929, 31.334], [-2.877, 1.768, 26.566], [-2.876, 1.756, 24.848], [-1.429, 0.927, 24.329], [-4.323, 2.596, 27.835], [-4.324, 4.265, 29.094], [-4.324, 4.264, 30.829], [-2.879, 3.431, 31.334], [-4.32, 4.261, 26.565], [-4.327, 4.266, 24.846], [-2.877, 3.429, 24.306], [-5.768, 5.098, 27.836], [-5.769, 6.767, 29.096], [-5.769, 6.767, 30.831], [-4.324, 5.933, 31.334], [-5.768, 6.768, 26.58], [-5.766, 6.767, 24.865], [-4.326, 5.935, 24.338], [0.0, 0.001, 21.45], [-2.889, 3.344, 21.441], [-4.334, -0.832, 21.368], [-4.812, 1.684, 20.343], [-6.269, -2.507, 20.342], [-1.912, -1.673, 20.336], [-2.408, 0.834, 19.153], [-3.852, -3.336, 19.153], [-6.742, 0.0, 19.153], [-4.816, 1.668, 17.345], [-0.482, 2.502, 17.345], [-1.926, -1.668, 17.345], [-2.408, 0.834, 16.217], [-3.852, -3.336, 16.217], [-6.742, 0.0, 16.217], [0.0, 0.0, 15.091], [-2.889, 3.336, 15.091], [-4.334, -0.834, 15.091], [-2.408, 0.834, 13.298], [-5.297, 4.17, 13.298], [-0.963, 5.004, 13.298], [0.0, 0.0, 12.172], [-2.889, 3.336, 12.172], [-4.334, -0.834, 12.172], [-4.816, 1.668, 11.038], [-0.482, 2.502, 11.038], [-1.926, -1.668, 11.038], [0.0, 0.0, 9.239], [-2.889, 3.336, 9.239], [-4.334, -0.834, 9.239], [-4.816, 1.668, 8.032], [-0.482, 2.502, 8.032], [-1.926, -1.668, 8.032], [-2.408, 0.834, 7.0], [-5.297, 4.17, 7.0], [-0.963, 5.004, 7.0]]}, "structure_after_dft": {"cell_A": [[-1.445, 7.507, 0.0], [-5.779, -5.004, 0.0], [0.0, 0.0, 38.335]], "symbols": ["Mo", "N", "Si", "N", "N", "Si", "N", "Mo", "N", "Si", "N", "N", "Si", "N", "Mo", "N", "Si", "N", "N", "Si", "N", "Mo", "N", "Si", "N", "N", "Si", "N", "Mo", "N", "Si", "N", "N", "Si", "N", "Mo", "N", "Si", "N", "N", "Si", "N", "Mo", "N", "Si", "N", "N", "Si", "N", "In", "In", "In", "Au", "Au", "Au", "In", "In", "In", "In", "In", "In", "Au", "Au", "Au", "In", "In", "In", "In", "In", "In", "Au", "Au", "Au", "In", "In", "In", "In", "In", "In", "Au", "Au", "Au", "In", "In", "In"], "positions_A": [[-7.212, -2.407, 27.937], [-7.212, -0.739, 29.182], [-7.212, -0.739, 30.916], [-5.768, -1.573, 31.413], [-7.213, -0.738, 26.693], [-7.21, -0.737, 24.96], [-5.767, -1.572, 24.467], [-8.657, 0.096, 27.937], [-8.656, 1.764, 29.182], [-8.657, 1.763, 30.916], [-7.212, 0.929, 31.413], [-8.656, 1.763, 26.692], [-8.657, 1.762, 24.957], [-7.211, 0.929, 24.462], [-5.768, 0.096, 27.938], [-5.768, 1.764, 29.182], [-5.767, 1.764, 30.916], [-4.323, 0.929, 31.413], [-5.768, 1.764, 26.692], [-5.766, 1.764, 24.956], [-4.322, 0.929, 24.468], [-7.212, 2.598, 27.937], [-7.212, 4.266, 29.182], [-7.212, 4.266, 30.916], [-5.767, 3.432, 31.413], [-7.212, 4.265, 26.691], [-7.213, 4.266, 24.956], [-5.768, 3.432, 24.461], [-2.878, 0.095, 27.938], [-2.878, 1.763, 29.182], [-2.878, 1.764, 30.916], [-1.434, 0.929, 31.413], [-2.877, 1.764, 26.693], [-2.878, 1.761, 24.96], [-1.434, 0.929, 24.462], [-4.323, 2.597, 27.937], [-4.323, 4.266, 29.182], [-4.323, 4.266, 30.916], [-2.878, 3.432, 31.413], [-4.323, 4.265, 26.693], [-4.325, 4.267, 24.959], [-2.878, 3.431, 24.463], [-5.768, 5.099, 27.937], [-5.767, 6.768, 29.182], [-5.767, 6.768, 30.916], [-4.323, 5.934, 31.413], [-5.768, 6.768, 26.695], [-5.767, 6.768, 24.962], [-4.324, 5.933, 24.468], [0.0, 0.0, 21.154], [-2.889, 3.337, 21.143], [-4.334, -0.835, 21.148], [-4.816, 1.668, 20.061], [-6.26, -2.503, 20.061], [-1.925, -1.668, 20.061], [-2.408, 0.834, 18.912], [-3.852, -3.336, 18.912], [-6.742, 0.0, 18.912], [-4.816, 1.668, 17.138], [-0.482, 2.502, 17.138], [-1.926, -1.668, 17.138], [-2.408, 0.834, 16.015], [-3.852, -3.336, 16.015], [-6.742, 0.0, 16.015], [0.0, 0.0, 14.926], [-2.889, 3.336, 14.926], [-4.334, -0.834, 14.926], [-2.408, 0.834, 13.137], [-5.297, 4.17, 13.137], [-0.963, 5.004, 13.137], [0.0, 0.0, 12.043], [-2.889, 3.336, 12.043], [-4.334, -0.834, 12.043], [-4.816, 1.668, 10.926], [-0.482, 2.502, 10.926], [-1.926, -1.668, 10.926], [0.0, 0.0, 9.148], [-2.889, 3.336, 9.148], [-4.334, -0.834, 9.148], [-4.816, 1.668, 8.004], [-0.482, 2.502, 8.004], [-1.926, -1.668, 8.004], [-2.408, 0.834, 6.884], [-5.297, 4.17, 6.884], [-0.963, 5.004, 6.884]]}}], "run_times": ["starting structure from the learned potential PET-MAD, 2 runs (76 to 85 atoms): 51 to 72 s each on 16 vCPUs (AMD EPYC, Intel Xeon).", "r²SCAN+rVV10 relaxation in our DFT code, 2 runs (76 to 85 atoms): 684 to 1,635 s each on 16 vCPUs (AMD EPYC, Intel Xeon).", "r²SCAN+rVV10 single point in our DFT code, 2 runs (76 to 85 atoms): 152 to 181 s each on 60 vCPUs (AMD EPYC).", "r²SCAN+rVV10 single points on the whole and its two parts in our DFT code, 2 runs (76 to 85 atoms): 160 to 255 s each on 16 vCPUs (AMD EPYC)."]}